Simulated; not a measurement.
{"subject": "Segregation of Co to the coincidence interface of Cu(111) with two sheets of 2H-MoS2", "series": ["Guests at the coincidence interface of Cu(111) with two sheets of 2H-MoS2, in which the guest changes", "Co at the interfaces of Cu (fcc), in which the other material or the faces that meet changes"], "method": "Plane-wave PAW r²SCAN+rVV10, at a cutoff of 510 eV, with no spin–orbit coupling, zero-point energy or entropy. The periodic cell has 186 sites and one guest for every 1.04 nm² of the interface, 11.0 Å from its images. Its size is fixed, and its second interface, whose atoms are held, is 12.5 Å away across the Cu. The learned potential PET-OMAT proposed forms at the interface from 29 starts. r²SCAN+rVV10 relaxed 9 of those forms, mostly the likeliest to be lowest. The perfect crystal, in a cell of 108 sites, was searched likewise. The starts had the guest both on sites and in holes, and an atom that it replaces goes to the perfect crystal. A guest beside a vacancy wasn't tried, and a large one may lie lower there. Nor was it tried on the sites of the MoS2 or inside that, where it may lie lower. Relaxations ran to 0.015 eV/Å, looser than the program's default, on 4 k-points with a Gaussian smearing of 0.25 eV. Each energy is a single point on 24 k-points, at a smearing of 0.15 eV, with a search for lower electronic states, extrapolated to no smearing. In those the program solves a few k-points and interpolates to the rest, which isn't its default, and the search's trials take a coarser mesh. The other cells' meshes are about as dense. The other methods are such single points on r²SCAN+rVV10's lowest structures, scaled to their own volume of Cu: rev-vdW-DF2 (390 eV, lengths × 1.0138) and RPBE+D4 (390 eV, lengths × 0.998). Neighbours are an element's atoms up to 1.25 times as far as its nearest. A segregation energy is a form's energy less that of the guest's lowest form in the perfect crystal, so a negative one means that the interface binds it. Whether the guest would dissolve or precipitate isn't tested.", "known_errors": "In our tests on 6 cases at interfaces, twice the area moved the lowest segregation energy by 0.04 eV on average (8% of the mean size, and at most 0.11 eV), and the change in the work of separation by 0.07 eV on average (8% of the mean size, and at most 0.18 eV). Harder searches on other potentials found a form over 0.05 eV lower, in the bulk or at the interface, in none of 20 random cases, and on the faces in 4 of 20. None of those tests had a compound wire or SiO2. ", "lab_check": "Too few measurements could be compared to pass or fail our segregation energies at interfaces. Against the only one, a loosely measured enthalpy at Al's interface with Al₂O₃, r²SCAN bound the guest too weakly, by 57% of the measured size.", "clean_interface": {"method": "r²SCAN+rVV10", "surface_cells_of_wire_and_partner": [19, 12], "angle_between_their_shortest_lattice_vectors_deg": 6.6, "wire_strain_percent": 0, "partner_principal_strains_percent": [-0.2, -0.2], "wire_thickness_A": 12.5, "partner_thickness_A": 11.7, "wire_atoms_in_a_full_layer": 19, "wire_atoms_added_at_the_interface": 0, "wires_outer_layers": [{"atoms": 19, "spacing_from_the_partners_first_layer_A": 2.32}], "pairs_across_the_interface": {"Cu-Mo": {"shortest_A": 3.98}, "Cu-S": {"shortest_A": 2.3, "within_2.84_A": {"pairs_per_nm2": 17.3, "mean_A": 2.55}}}, "work_of_separation_J_m2": 1.04, "work_of_parting_one_layer_within_the_wire_J_m2": 3.53, "found_by": "learned potentials' searches over translations and the number of the wire's atoms, with the lowest forms relaxed in r²SCAN+rVV10. The orientation and termination were chosen, and the interface was kept sharp."}, "in_the_perfect_crystal": [{"form": "in place of Cu", "r²SCAN+rVV10": {"site_without_the_guest": {"neighbours": "12 Cu at a mean 2.52 Å", "Voronoi_volume_A3": 11.3}, "guest_to_neighbours_A": {"Cu": [2.52, 2.52, 2.52, 2.52, 2.52, 2.52, 2.52, 2.52, 2.52, 2.52, 2.52, 2.52]}, "guest_Voronoi_volume_A3": 11.3, "largest_move_of_the_host_A": 0.0, "guest_Bader_charge_e": 0.19, "guest_Hirshfeld_moment_muB": 1.82}, "rev-vdW-DF2": {"guest_Hirshfeld_moment_muB": 1.18}, "RPBE+D4": {"guest_Hirshfeld_moment_muB": 1.17}}], "at_the_interface": [{"form": "in place of Cu, on the plane (the roomiest site)", "such_places_per_nm2": 0.96, "r²SCAN+rVV10": {"site_without_the_guest": {"neighbours": "9 Cu at a mean 2.48 Å and 3 S at a mean 3.04 Å", "Voronoi_volume_A3": 12.6}, "guest_off_that_site_A": 1.23, "guest_to_neighbours_A": {"S": [2.15, 2.15, 2.15], "Cu": [2.69, 2.69, 2.69, 2.7, 2.7, 2.7], "Mo": [2.7]}, "guest_Voronoi_volume_A3": 12.3, "largest_move_of_the_host_A": 0.12, "guest_Bader_charge_e": 0.28, "guest_Hirshfeld_moment_muB": 0.0, "segregation_energy_eV": -0.04}, "rev-vdW-DF2": {"guest_Hirshfeld_moment_muB": 0.0}, "RPBE+D4": {"guest_Hirshfeld_moment_muB": 0.0}}, {"form": "in place of Cu, 1.1 Å from the plane", "such_places_per_nm2": 2.88, "r²SCAN+rVV10": {"site_without_the_guest": {"neighbours": "1 S at a mean 2.30 Å and 9 Cu at a mean 2.55 Å", "Voronoi_volume_A3": 12.4}, "guest_to_neighbours_A": {"S": [2.23], "Cu": [2.52, 2.52, 2.53, 2.53, 2.56, 2.56, 2.57, 2.58, 2.59]}, "guest_Voronoi_volume_A3": 12.3, "largest_move_of_the_host_A": 0.05, "guest_Bader_charge_e": 0.23, "guest_Hirshfeld_moment_muB": 1.65, "segregation_energy_eV": -0.03}}, {"form": "in place of Cu, 3.1 Å from the plane", "such_places_per_nm2": 2.88, "r²SCAN+rVV10": {"site_without_the_guest": {"neighbours": "12 Cu at a mean 2.52 Å", "Voronoi_volume_A3": 11.4}, "guest_to_neighbours_A": {"Cu": [2.51, 2.51, 2.51, 2.51, 2.51, 2.51, 2.52, 2.53, 2.54, 2.56, 2.56, 2.57]}, "guest_Voronoi_volume_A3": 11.4, "largest_move_of_the_host_A": 0.03, "guest_Bader_charge_e": 0.21, "guest_Hirshfeld_moment_muB": 1.84, "segregation_energy_eV": -0.03}}, {"form": "in place of Cu, 3.2 Å from the plane", "such_places_per_nm2": 2.88, "r²SCAN+rVV10": {"site_without_the_guest": {"neighbours": "12 Cu at a mean 2.52 Å", "Voronoi_volume_A3": 11.3}, "guest_to_neighbours_A": {"Cu": [2.5, 2.51, 2.51, 2.51, 2.51, 2.52, 2.52, 2.53, 2.53, 2.53, 2.55, 2.56]}, "guest_Voronoi_volume_A3": 11.3, "largest_move_of_the_host_A": 0.05, "guest_Bader_charge_e": 0.21, "guest_Hirshfeld_moment_muB": 1.83, "segregation_energy_eV": -0.01}}, {"form": "in place of Cu, 1.1 Å from the plane", "such_places_per_nm2": 2.88, "r²SCAN+rVV10": {"site_without_the_guest": {"neighbours": "1 S at a mean 2.38 Å and 9 Cu at a mean 2.53 Å", "Voronoi_volume_A3": 12.5}, "guest_to_neighbours_A": {"S": [2.28], "Cu": [2.45, 2.51, 2.52, 2.55, 2.56, 2.56, 2.57, 2.58, 2.6]}, "guest_Voronoi_volume_A3": 12.4, "largest_move_of_the_host_A": 0.08, "guest_Bader_charge_e": 0.25, "guest_Hirshfeld_moment_muB": 1.71, "segregation_energy_eV": 0.0}}, {"form": "in place of Cu, 3.2 Å from the plane", "such_places_per_nm2": 2.88, "r²SCAN+rVV10": {"site_without_the_guest": {"neighbours": "12 Cu at a mean 2.51 Å", "Voronoi_volume_A3": 11.2}, "guest_to_neighbours_A": {"Cu": [2.46, 2.5, 2.51, 2.51, 2.51, 2.51, 2.52, 2.52, 2.53, 2.53, 2.54, 2.54]}, "guest_Voronoi_volume_A3": 11.3, "largest_move_of_the_host_A": 0.05, "guest_Bader_charge_e": 0.21, "guest_Hirshfeld_moment_muB": 1.82, "segregation_energy_eV": 0.0}}, {"form": "in place of Cu, 3.3 Å from the plane (the tightest site)", "such_places_per_nm2": 2.88, "r²SCAN+rVV10": {"site_without_the_guest": {"neighbours": "12 Cu at a mean 2.50 Å", "Voronoi_volume_A3": 11.1}, "guest_to_neighbours_A": {"Cu": [2.46, 2.49, 2.49, 2.5, 2.51, 2.51, 2.51, 2.52, 2.52, 2.53, 2.53, 2.53]}, "guest_Voronoi_volume_A3": 11.1, "largest_move_of_the_host_A": 0.03, "guest_Bader_charge_e": 0.2, "guest_Hirshfeld_moment_muB": 1.81, "segregation_energy_eV": 0.02}}], "lowest_form": {"segregation_energy_eV": {"r²SCAN+rVV10": -0.04, "rev-vdW-DF2": -0.32, "RPBE+D4": -0.58}, "agreement": "In rev-vdW-DF2 and RPBE+D4 the interface binds the guest. In r²SCAN+rVV10 the value is within 0.05 eV of zero. They span 0.54 eV, or 93% of the largest."}, "structure": {"about": "The lowest form at the interface, relaxed in r²SCAN+rVV10, in Å, from the guest outwards. The interface is normal to z.", "cell": [[-10.069, 4.36, 0.0], [1.259, -10.901, 0.0], [0.0, 0.0, 24.256]], "atoms": "Co 0.00 0.00 0.00; S 0.23 -1.85 1.07; S -1.71 0.73 1.07; S 1.49 1.12 1.06; Cu -1.20 2.11 -1.16; Cu 2.43 -0.02 -1.16; Cu -1.23 -2.10 -1.16; Cu 1.18 -2.15 -1.13; Cu 1.27 2.10 -1.13; Cu -2.45 0.05 -1.13; Mo 0.00 0.00 2.70; Cu 0.00 -1.42 -3.16; Cu -1.23 0.71 -3.16; Cu 1.23 0.71 -3.16; S -2.99 -2.18 1.17; S 3.38 -1.50 1.17; S -0.39 3.68 1.17; Mo -1.27 -2.90 2.72; Mo 3.15 0.35 2.72; Mo -1.88 2.56 2.72; Mo 1.90 -2.54 2.76; Mo -3.15 -0.37 2.76; Mo 1.25 2.91 2.76; Cu -2.52 -1.43 -3.16; Cu 0.02 2.90 -3.16; Cu 2.50 -1.47 -3.16; Cu -0.01 4.29 -1.08; Cu 3.72 -2.13 -1.08; Cu -3.71 -2.15 -1.08; Cu 3.82 2.15 -1.11; Cu -3.77 2.23 -1.11; Cu -0.05 -4.38 -1.11; S 0.19 -1.79 4.27; S -1.65 0.73 4.26; S 1.46 1.07 4.26; Cu 1.25 -3.63 -3.12; Cu 2.52 2.90 -3.12; Cu -3.77 0.73 -3.12; S -1.03 -4.71 1.14; Cu -2.49 2.89 -3.16; Cu -1.25 -3.60 -3.16; Cu 3.75 0.72 -3.16; S 4.60 1.47 1.14; S -3.57 3.25 1.14; S 2.14 -4.36 1.23; Cu 2.47 -4.37 -1.04; Cu -2.53 4.33 -1.17; Cu -1.26 -0.72 -5.22; Cu 1.26 -0.73 -5.22; Cu 0.00 1.46 -5.22; S -2.93 -2.18 4.31; S 3.36 -1.44 4.31; S -0.43 3.63 4.31; Cu 0.01 -2.90 -5.20; Cu -2.52 1.45 -5.20; Cu 2.51 1.46 -5.20; Cu 3.76 -3.64 -3.09; Cu -1.24 5.08 -3.15; Mo 0.63 -5.43 2.77; Mo -5.02 2.18 2.77; Mo 4.39 3.27 2.77; S -1.07 -4.71 4.29; S 4.62 1.43 4.29; S -3.54 3.29 4.29; Cu -2.53 -2.90 -5.20; Cu 3.78 -0.74 -5.20; Cu -1.24 3.64 -5.20; Cu 2.53 -2.92 -5.20; Cu -3.79 -0.72 -5.20; Cu 1.27 3.65 -5.20; S 2.08 -4.34 4.35; S -4.80 0.38 4.35; S 2.72 3.97 4.35; Cu -5.05 2.89 -3.15; S 5.22 -4.02 1.23; Cu 5.05 -4.31 -1.04; Cu -5.05 4.38 -1.17; Mo -3.78 5.09 2.72; Mo 3.78 -5.08 2.82; Cu 2.53 -5.82 -3.09; Cu -3.78 5.09 -3.18; Cu 0.00 0.01 -7.26; Cu -3.77 3.63 -5.19; Cu 1.28 -5.08 -5.18; S 0.00 0.01 7.47; Cu -3.75 6.55 -1.17; Cu -1.26 -2.17 -7.25; Cu 3.81 -6.58 -1.04; Cu 2.52 0.00 -7.25; Cu -1.25 2.19 -7.25; Cu 1.27 -2.19 -7.26; Cu -2.53 0.01 -7.26; Cu 1.27 2.20 -7.26; Cu 5.03 -2.92 -5.19; S 3.97 -6.87 1.23; S 1.89 -2.50 7.44; S -3.12 -0.36 7.44; S 1.24 2.90 7.44; S -1.24 -2.90 7.47; S 3.15 0.39 7.47; S -1.89 2.55 7.47; Cu 3.78 -5.08 -5.17; Cu -2.51 5.82 -5.19; Cu 5.04 -5.80 -3.09; Cu 0.01 -4.35 -7.24; Cu -3.78 2.18 -7.25; Cu 3.77 2.20 -7.24; Cu -3.79 -2.16 -7.26; Cu 3.78 -2.19 -7.26; Cu 0.02 4.38 -7.26; Cu -2.51 4.37 -7.22; Cu 2.53 -4.36 -7.29; Mo 0.22 -1.80 9.03; Mo -1.67 0.73 9.03; Mo 1.47 1.11 9.03; S -4.39 -3.28 7.44; S 0.61 -5.44 7.44; S -5.02 2.21 7.44; Cu -5.04 5.82 -5.19; Cu -5.04 7.29 -3.15; Cu 0.00 -1.46 -9.29; Cu -1.27 0.75 -9.29; Cu 1.28 0.74 -9.29; Mo -2.93 -2.17 9.01; Mo 3.36 -1.44 9.01; Mo -0.42 3.65 9.01; S 3.78 -5.07 7.39; Cu -2.52 -1.43 -9.31; Cu 2.52 -1.45 -9.31; Cu 0.02 2.92 -9.31; S -3.77 5.10 7.48; Cu -5.04 4.36 -7.22; Cu 5.02 -4.36 -7.29; Cu -1.26 -3.63 -9.27; Cu 3.79 0.75 -9.27; Cu -2.53 2.93 -9.27; Cu 1.26 -3.65 -9.34; Cu -3.80 0.75 -9.34; Cu 2.54 2.93 -9.34; Mo 2.11 -4.34 8.96; Mo -4.82 0.37 8.96; Cu 5.02 -7.25 -5.19; Mo -1.04 -4.71 9.03; Mo -3.56 3.28 9.03; Cu -3.78 6.55 -7.22; Cu 3.78 -6.52 -7.29; S 0.00 0.01 10.64; Cu -1.25 5.08 -9.29; Cu 3.77 -3.62 -9.39; Cu -5.05 2.92 -9.29; S 1.93 -2.55 10.58; S -3.18 -0.37 10.58; S 1.27 2.96 10.58; S -1.25 -2.89 10.63; S 3.15 0.38 10.63; S -1.88 2.55 10.63; Cu -3.77 5.10 -9.23; Cu 2.53 -5.81 -9.39; Cu -1.24 -0.69 -11.30; Cu 1.23 -0.71 -11.30; Cu 0.01 1.44 -11.30; Cu -0.03 -2.92 -11.33; Cu -2.52 1.51 -11.33; Cu 2.56 1.45 -11.33; S 0.68 -5.42 10.57; S 5.03 -2.21 10.57; Cu -2.46 -2.89 -11.32; Cu 3.75 -0.67 -11.32; Cu -1.28 3.60 -11.32; Mo 3.98 -6.89 8.96; Cu 2.45 -2.88 -11.41; Cu -3.73 -0.66 -11.41; Cu 1.28 3.58 -11.41; Mo -5.45 5.83 9.03; Cu 5.04 -5.79 -9.39; S 3.78 -5.07 10.52; S -3.77 5.10 10.63; Cu -3.80 3.68 -11.27; Cu 1.21 -5.13 -11.41; Cu 5.01 -2.82 -11.41; Cu -5.02 7.29 -9.29; Cu -2.53 5.79 -11.27; Cu 3.78 -5.07 -11.45; Cu -4.99 5.83 -11.27; S 5.63 -7.59 10.57; Cu 5.11 -7.27 -11.41"}, "run_times": ["r²SCAN+rVV10 stresses of the perfect crystal, for its lattice, in the DFT code (1 atoms): 5 s on 16 vCPUs (AMD EPYC).", "relaxations with the learned potential PET-OMAT, which propose the guest's sites, 2 runs (108 to 186 atoms): 51 to 118 s each on 16 vCPUs (AMD EPYC).", "r²SCAN+rVV10 relaxation, 4 runs (108 to 109 atoms): 99 to 1,438 s each on 8 vCPUs (AMD EPYC, Intel Xeon).", "r²SCAN+rVV10 single point, with a search for lower electronic states, in the DFT code, 2 runs (108 atoms): 853 to 918 s each on 16 vCPUs (AMD EPYC, Intel Xeon).", "rev-vdW-DF2 stresses of the perfect crystal, for its lattice, in the DFT code (1 atoms): 6 s on 16 vCPUs (AMD EPYC).", "rev-vdW-DF2 single point, with a search for lower electronic states, in the DFT code (108 atoms): 23 s on one H200.", "rev-vdW-DF2 single point, with a search for lower electronic states, in the DFT code (108 atoms): 580 s on 8 vCPUs (AMD EPYC).", "RPBE+D4 stresses of the perfect crystal, for its lattice, in the DFT code (1 atoms): 6 s on 16 vCPUs (AMD EPYC).", "RPBE+D4 single point, with a search for lower electronic states, in the DFT code (108 atoms): 24 s on one H200.", "RPBE+D4 single point, with a search for lower electronic states, in the DFT code (108 atoms): 344 s on 8 vCPUs (AMD EPYC).", "r²SCAN+rVV10 relaxation, 8 runs (186 atoms): 439 to 2,001 s each on 16 vCPUs (AMD EPYC, AMD EPYC 9755, Intel Xeon).", "r²SCAN+rVV10 relaxation, in which at least one calculation stopped for want of memory, 2 runs: 1,138 to 1,748 s each on 16 vCPUs (Intel Xeon, Intel Xeon 6975P-C).", "r²SCAN+rVV10 relaxation, 2 runs (186 atoms): 452 to 2,053 s each on 32 vCPUs (AMD EPYC, Intel Xeon).", "r²SCAN+rVV10 relaxation (186 atoms): 22 s on one H100.", "r²SCAN+rVV10 single point, with a search for lower electronic states, in the DFT code (186 atoms): 4,333 s on 32 vCPUs (Intel Xeon).", "r²SCAN+rVV10 single point, with a search for lower electronic states, in the DFT code, 7 runs (186 atoms): 63 to 93 s each on one H100.", "rev-vdW-DF2 single point, with a search for lower electronic states, in the DFT code, 2 runs (186 atoms): 30 to 41 s each on one H100.", "RPBE+D4 single point, with a search for lower electronic states, in the DFT code, 2 runs (186 atoms): 33 to 35 s each on one H100."]}